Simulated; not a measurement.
{"formula": "PtAs2", "space_group": "Pa-3", "property": "relaxed structure and ground state", "method": {"name": "vdW-DF-cx", "program": "VASP 6.6.1", "in_general": "The crystal is relaxed with density functional theory in VASP, a plane-wave PAW code, using vdW-DF-cx, a nonlocal van der Waals functional, with spin. DFT starts from a learned potential's guess (PET-MAD or PET-OMat) where that lies near the starting structure, and from the starting structure too where the guess goes far. A few collinear magnetic orders are tried wherever a moment survives, and the relaxation keeps the starting symmetry unless such an order lowers it. All this is at 0 K, for perfectly ordered crystals, without zero-point energy, spin–orbit coupling or a Hubbard U. VASP gives the energies, forces and stresses, and our own optimiser moves the atoms and the cell, with the stress corrected for the finite cutoff."}, "values": {"volume_Å3_per_atom": 17.95, "density_g_per_cm3": 10.63, "formation_energy_eV_per_atom": -0.52, "band_gap_eV": 0.18, "least_direct_gap_eV": 0.95, "magnetic_order": "none"}, "structure": {"cell": {"a": 5.995}, "sites": [["Pt", "4a", 0, 0, 0], ["As", "8c", 0.3832, 0.3832, 0.3832]], "relaxed_in": "vdW-DF-cx", "starting_structure": "a measured one from the Crystallography Open Database", "before_relaxation": {"space_group": "Pa-3", "cell": {"a": 5.967}, "sites": [["Pt", "4a", 0, 0, 0], ["As", "8c", 0.383, 0.383, 0.383]]}}, "measured": ["Measured at an unlisted temperature: a = 5.967 Å (Stassen and Heyding, Canadian Journal of Chemistry, 1968; COD 9012408). The relaxed volume is 1.4% larger. In the measured cell, the relaxed fractional coordinates put every atom within 0.01 Å of its measured place."], "notes_on_the_results": {"notes": ["Relaxed PtAs₂: space group Pa-3, 12 atoms in the primitive cell, 17.95 Å³ per atom, 10.63 g/cm³", "Neighbours: Pt has 6 As at 2.50 Å [PtAs₆ octahedron, angles 86 to 94°]. As has 1 As at 2.43 Å and 3 Pt at 2.50 Å.", "Formation energy: −0.520 eV per atom, from fcc Pt (space group Fm-3m) and grey As (space group R-3m).", "Magnetism: no moments survive from a start with parallel spins.", "Band gap (vdW-DF-cx): 0.18 eV, indirect, from a point near k = (0.39, 0, 0.35) to R. The least direct gap is 0.95 eV, at R. Here k is in the reciprocal axes of the conventional cell."]}, "run_times": {"this_calculation": ["VASP, vdW-DF-cx single point, 3 runs (12 atoms): from 30 s (3×3×3 k-mesh, spin-polarised, light settings) to 71 s (128 k-points) on 16 vCPUs, summing to 2.3 min.", "The learned potential PET-OMat, finite-difference Hessian to precondition DFT's relaxation (12 atoms): 8 s on 4 vCPUs (AMD EPYC).", "VASP, vdW-DF-cx relaxation (12 atoms, 54 k-points, 4 steps): 2.6 min on 16 vCPUs (AMD EPYC).", "VASP, vdW-DF-cx single point with band energies (12 atoms, 108 k-points, bands at 219 k-points): 3.9 min on 16 vCPUs (AMD EPYC).", "Together these used 2.3 vCPU-hours."]}}